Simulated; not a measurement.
{"formula": "As2S3", "space_group": "P-1", "property": "point defect", "of": {"defect": "O on S's site", "site": ["S", "2i", 0.2427, 0.3802, 0.2523]}, "method": {"name": "HSE06 supercell at one k-point, with the atoms held where r²SCAN+rVV10 left them after a search in PBEsol, and corrected for its size", "program": "VASP 6.6.1, with our DFT code for the band gap and the permittivities, and pydefect 0.10.1 for the correction", "known_error": "This sort of defect wasn't checked systematically, but donors' levels deeper than 0.1 eV were 0.3 eV from measured ones on average, and anion vacancies' 0.5 eV."}, "notes": ["An electron that might trap itself beside it wasn't sought. Only the nearest neighbours are listed, so longer bonds may be left out.", "The remaining notes are on the crystal's structure and ground state.", "A real form can lie above another if it is made at high pressure or temperature. DFT can also misrank two forms, as r²SCAN puts rutile above anatase, and hcp Co above bcc.", "The gap in r²SCAN+rVV10 is typically 20 to 30% too narrow, by our tests."], "caution": "Some of these results are doubtful; see the notes after them.", "structure": {"cell": {"a": 5.759, "b": 8.807, "c": 10.266, "alpha": 77.9, "beta": 76.19, "gamma": 89.85}, "sites": [["As", "2i", 0.0648, 0.1369, 0.3318], ["As", "2i", 0.1881, 0.8271, 0.1626], ["As", "2i", 0.3766, 0.6764, 0.8339], ["As", "2i", 0.3911, 0.3616, 0.6723], ["S", "2i", 0.0543, 0.2759, 0.6262], ["S", "2i", 0.0985, 0.0804, 0.1213], ["S", "2i", 0.2475, 0.4236, 0.881], ["S", "2i", 0.2427, 0.3802, 0.2523], ["S", "2i", 0.311, 0.7761, 0.6228], ["S", "2i", 0.4986, 0.1182, 0.7556]], "relaxed_in": "r²SCAN+rVV10", "starting_structure": "a measured one from the Crystallography Open Database"}, "values": {"host_band_gap_eV": 2.64, "stable_charges": [0], "transition_levels": []}, "ground_state": {"method": "r²SCAN+rVV10", "program": "our DFT code", "energy_above_hull_meV_per_atom": 6, "magnetic_order": "none"}, "notes_on_the_results": {"notes": ["Charges from +2 to −2 were calculated, in a supercell of 60 atoms whose images lie 10.5 Å apart. There, at one mean-value k-point, away from Γ, VASP relaxed 18 defect structures with PBEsol, and then, with r²SCAN+rVV10, the best at each charge that the defect held. A relaxation stops, often at its first step in the second functional, once it is predicted to gain under 4 meV more in the first or 8 meV in the second, and that gain is counted. One that runs out of steps may have up to 50 meV left. The size correction (after Kumagai and Oba) uses a static permittivity of 5.6 to 9.5 by axis. Of three sites it is on the one that is lowest at a charge of 0, by 0.03 and 0.06 eV in PBEsol. Its other charges were started only there, and on another site its levels may differ. Of the six sites that S has, only three were calculated.", "VASP then ran HSE06 on three of the defect's structures and on the perfect cell, with the atoms held. Those are the states that were stable in r²SCAN or might become so, and the hybrid hasn't tested any other charge. The valence-band top is the perfect cell's highest level, moved by r²SCAN's step from its k-point to the true top, and the gap of 2.6 eV is HSE06's by our DFT code.", "The defect is neutral at every Fermi level, with no level found in the gap. No positive state was found to be stable in the gap. No negative state was found to be stable in the gap (though −2 misses by under 0.01 eV).", "Counting from the valence-band top, the study from r²SCAN+rVV10's energies, in the same gap, has (0/−2) at 2.49 eV.", "At a charge of 0, it has 2 As at 1.83 Å, where S had 2 As at 2.27 Å, and lies 0.5 Å off the site.", "HSE06 often makes so wide a gap too narrow, by a few tenths of an eV or, in the widest, by over 2 eV, so levels may lie further from one edge or both than is given, and one just inside the true gap may be missed.", "The remaining notes are on the crystal's structure and ground state.", "The crystal lies 6 meV per atom above another structure of this formula, a measured one (COD 9008211) in space group P2_1/c."]}, "run_times": {"this_property": ["Our DFT code, r²SCAN single point (20 atoms, 24 k-points): 14 s on 4 vCPUs (AMD EPYC).", "Our DFT code, r²SCAN single point (20 atoms, 84 k-points): 11 s on 16 vCPUs (AMD EPYC).", "Our DFT code, r²SCAN single point with band energies, 4 runs (20 atoms): from 8 s (24 k-points, bands at 30 k-points) to 17 s (24 k-points, bands at 85 k-points) on 16 vCPUs (AMD EPYC), summing to 44 s.", "Our DFT code, HSE06 single point with band energies (20 atoms, 24 k-points, bands at 3 k-points): 2.2 min on 32 vCPUs (AMD EPYC).", "Our DFT code, r²SCAN DFPT Γ-point phonons, permittivity and Born charges with their ground state (20 atoms, 36 k-points, further k-points of its own for the field's response): 1.7 min on 16 vCPUs (AMD EPYC).", "pydefect, finite-size charge corrections, 20 runs: 2 to 3 s each on 4 vCPUs, summing to 43 s.", "Its runs, timed or not, include those on the perfect crystal, and the semilocal search for the defect's structures."]}}